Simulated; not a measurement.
{"guest": "Sc", "face": "Ru(0001)", "about": "Sc in place of Ru, from the face inwards. That bears on whether it gathers at the face of a growing film of Ru, or is buried in it. The face was cut from the crystal with a = 2.71, c = 4.28 Å.", "method": "Plane-wave PAW DFT in VASP 6.6.1, with its usual datasets at 450 eV. rev-vdW-DF2 made the structures, from the proposals of the learned potential PET-MAD. RPBE, BEEF-vdW and r²SCAN+rVV10 are single points on those, with all lengths scaled to each one's own lattice. The face is an ideal one, in a small cell with no other defect, and energies are electronic unless they say otherwise. The slab is Ru54, 10.6 Å thick with its lowest 18 atoms held, in a cell of 0.57 nm² by 24.2 Å. Its k-mesh is 3×3 for structures and 4×4 shifted for energies, which are extrapolated from a Gaussian smearing of 0.2 eV, and have a dipole correction. The slab's runs have no spin, and each state was tested for a magnet from one start in rev-vdW-DF2. Against rev-vdW-DF2's, lengths are +0.9% in RPBE, +0.8% in BEEF-vdW, -0.3% in r²SCAN+rVV10. The guest is counted from solid Sc, and the atom that it replaces from solid Ru.", "search": "One Ru atom was replaced in each of 3 of its planes. At each site, PET-MAD relaxed 32 starts up to 1.5 Å off the site, and DFT the lowest one or two that stayed within 2.4 Å of it and left the other atoms on theirs. Any structure in which whole planes of the film had slid was set aside, even if lower, since these values are for the unfaulted film. The guest may be lower between the atoms, on top of the face, or where a neighbour has filled the site, none of which is sought here, and nor is any barrier.", "known_errors": ["Our check against measurements, mostly quoted ones, had only lone atoms in pure metals, with no halogen and only two on a lattice site. It added the interstitials' zero-point energies. For the deepest H's energy against the enthalpy of solution in the bulk, in 14 cases (H), rev-vdW-DF2 was off by a mean 0.11 eV (24% of their mean size), and by 21% in the changes between them, which met our mark. The first figure is 42% in RPBE, 52% in BEEF-vdW and 23% in r²SCAN+rVV10. For the face's state against the deepest, beside the enthalpy of segregation, in 15 cases (C, S, Si and H), rev-vdW-DF2 was off by a mean 0.29 eV (23% of their mean size), and by 56% in the changes between them, which missed our mark. The first figure is 25% in RPBE, 25% in BEEF-vdW and 30% in r²SCAN+rVV10. Those on a lattice site were off by 0.70 eV (50%) and 0.75 eV (79%), against measurements that we had marked beforehand as weak.", "In random samples, the differences between a case's states and tops moved by a mean 0.01 eV (1% of their mean size) and at most 0.10 eV, in 174 cases, with two more k-points each way in rev-vdW-DF2. Lone atoms' formation energies then moved by a mean 0.01 eV (1% of their mean size) and at most 0.14 eV, in 171 cases. The Bader charges' grid wasn't tested.", "Our DFT code, a second code with its own datasets, differed on the energies between states and tops by a mean 0.02 eV (1% of their mean size) and at most 0.14 eV, in 122 cases, and in r²SCAN+rVV10 by a mean 0.02 eV (1% of their mean size) and at most 0.15 eV, in 122 cases. It didn't repeat the formation energies.", "On lattice sites, a larger slab moved those differences in rev-vdW-DF2 by a mean 0.11 eV (13% of their mean size) and at most 0.53 eV, in 18 cases, and the formation energies by a mean 0.09 eV (5% of their mean size) and at most 0.59 eV, in 20 cases.", "Between the atoms, a larger slab moved those differences in rev-vdW-DF2 by a mean 0.08 eV (4% of their mean size) and at most 0.37 eV, in 9 cases, and the formation energies by a mean 0.05 eV (4% of their mean size) and at most 0.20 eV, in 9 cases.", "With three times the starts, on the same potential, 1 of 119 states and 1 of 15 tops were new or over 0.05 eV lower."], "sites": [{"site_under_the_outermost_atoms_Å": 0.0, "the_guest_lies": "in the site", "formation_energy_eV": {"rev-vdW-DF2": -1.77, "RPBE": -1.54, "BEEF-vdW": -1.66, "r²SCAN+rVV10": -1.84, "range": "0.30 eV, 18% of their mean size", "signs": "agree"}, "energy_over_that_at_4.2_Å_eV": {"rev-vdW-DF2": -1.57, "RPBE": -1.45, "BEEF-vdW": -1.38, "r²SCAN+rVV10": -1.67, "range": "0.29 eV, 19% of their mean size", "signs": "agree"}, "in_rev-vdW-DF2": {"move_off_the_site_Å": 0.52, "height_over_the_clean_face's_outermost_atoms_Å": 0.52, "nearest_neighbours_Å": {"Ru": [2.82, 2.82, 2.82, 2.82, 2.82, 2.82, 3.0, 3.0, 3.0]}, "bader_charge_e": 1.39, "largest_move_of_a_film_atom_Å": 0.06, "it_and_its_neighbours_Å": "Sc 0.00 0.00 0.52; Ru 2.77 0.00 0.00; Ru -1.38 -2.40 0.00; Ru -2.77 0.00 0.00; Ru -1.38 2.40 0.00; Ru 1.38 -2.40 0.00; Ru 1.38 2.40 0.00; Ru -1.33 0.77 -2.05; Ru 1.33 0.77 -2.05; Ru 0.00 -1.54 -2.05"}}, {"site_under_the_outermost_atoms_Å": 2.1, "the_guest_lies": "in the site", "formation_energy_eV": {"rev-vdW-DF2": -0.6, "RPBE": -0.48, "BEEF-vdW": -0.7, "r²SCAN+rVV10": -0.64, "range": "0.22 eV, 36% of their mean size", "signs": "agree"}, "energy_over_that_at_4.2_Å_eV": {"rev-vdW-DF2": -0.4, "RPBE": -0.39, "BEEF-vdW": -0.42, "r²SCAN+rVV10": -0.46, "range": "0.07 eV, 17% of their mean size", "signs": "agree"}, "in_rev-vdW-DF2": {"move_off_the_site_Å": 0.05, "height_over_the_clean_face's_outermost_atoms_Å": -2.01, "nearest_neighbours_Å": {"Ru": [2.62, 2.62, 2.62, 2.73, 2.73, 2.73, 2.74, 2.74, 2.74, 2.74, 2.74, 2.74]}, "bader_charge_e": 1.34, "largest_move_of_a_film_atom_Å": 0.08, "it_and_its_neighbours_Å": "Sc 0.00 0.00 -2.01; Ru 1.39 -0.80 0.07; Ru -1.39 -0.80 0.07; Ru 0.00 1.60 0.07; Ru 0.00 1.59 -4.23; Ru -1.37 -0.79 -4.23; Ru 1.37 -0.79 -4.23; Ru -2.74 0.00 -2.02; Ru -1.37 2.37 -2.02; Ru 2.74 0.00 -2.02; Ru 1.37 -2.37 -2.02; Ru 1.37 2.37 -2.02; Ru -1.37 -2.38 -2.02"}}, {"site_under_the_outermost_atoms_Å": 4.2, "the_guest_lies": "in the site", "formation_energy_eV": {"rev-vdW-DF2": -0.2, "RPBE": -0.09, "BEEF-vdW": -0.27, "r²SCAN+rVV10": -0.17, "range": "0.18 eV, 99% of their mean size", "signs": "agree"}, "in_rev-vdW-DF2": {"move_off_the_site_Å": 0.01, "height_over_the_clean_face's_outermost_atoms_Å": -4.19, "nearest_neighbours_Å": {"Ru": [2.71, 2.71, 2.71, 2.72, 2.72, 2.72, 2.75, 2.75, 2.75, 2.75, 2.75, 2.75]}, "bader_charge_e": 1.34, "largest_move_of_a_film_atom_Å": 0.09, "it_and_its_neighbours_Å": "Sc 0.00 0.00 -4.19; Ru 1.37 0.79 -6.39; Ru 0.00 -1.58 -6.39; Ru -1.37 0.79 -6.39; Ru -1.36 0.78 -1.97; Ru 0.00 -1.57 -1.97; Ru 1.36 0.78 -1.97; Ru -1.38 -2.38 -4.16; Ru 1.38 -2.38 -4.16; Ru -2.75 0.00 -4.16; Ru 2.75 0.00 -4.16; Ru -1.37 2.38 -4.16; Ru 1.37 2.38 -4.16"}}], "run_times": ["rev-vdW-DF2 single points on a crystal at several volumes in VASP, 2 runs (2 atoms): 370 to 442 s each on 16 vCPUs (AMD EPYC).", "RPBE single points on a crystal at several volumes in VASP, 2 runs (2 atoms): 45 to 56 s each on 16 vCPUs (AMD EPYC).", "BEEF-vdW single points on a crystal at several volumes in VASP, 2 runs (2 atoms): 384 to 589 s each on 16 vCPUs (AMD EPYC).", "r²SCAN+rVV10 single points on a crystal at several volumes in VASP, 2 runs (2 atoms): 132 to 231 s each on 16 vCPUs (AMD EPYC).", "a search with the learned potential PET-MAD, 4 runs (54 atoms): 36 to 53 s each on 16 vCPUs (AMD EPYC).", "rev-vdW-DF2 relaxation of a slab in VASP, with the learned potential PET-MAD choosing the steps, 5 runs (54 atoms): 1,030 to 1,118 s each on 16 vCPUs (AMD EPYC, Intel Xeon).", "rev-vdW-DF2 single point on a slab in VASP, with Bader's charges by critic2, 4 runs (54 atoms): 633 to 931 s each on 16 vCPUs (AMD EPYC, Intel Xeon).", "RPBE, BEEF-vdW and r²SCAN+rVV10 single points on a slab in VASP, 4 runs (54 atoms): 3,623 to 6,097 s each on 16 vCPUs (AMD EPYC, Intel Xeon).", "rev-vdW-DF2 test for spin in VASP, 4 runs (54 atoms): 1,881 to 2,623 s each on 16 vCPUs (AMD EPYC, Intel Xeon)."]}